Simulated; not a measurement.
{"material": "La₀.₅Bi₀.₅Al₀.₅Lu₀.₅O₃/LaGaO₃ on SrTiO₃(001)", "family": "junctions of perovskite oxides", "design": {"substrate": "SrTiO3", "face": "001", "first": "La0.5Bi0.5Al0.5Lu0.5O3", "second": "LaGaO3"}, "junction": "La₀.₅Bi₀.₅Al₀.₅Lu₀.₅O₃/LaGaO₃ on SrTiO₃(001)", "structure": "perovskite", "substrate": "SrTiO₃", "face": "(001)", "method": {"program": "dft", "version": "0.2.0 for most permittivities and relaxations of superlattices", "settings": "PAW at 520 eV. Each layer is relaxed in r²SCAN as a strained bulk crystal. Its band edges are those of a dielectric-dependent hybrid, which is PBE0 with its share of exact exchange set once to the inverse of the layer's electronic permittivity in r²SCAN. r²SCAN adds the shifts from a finer k-mesh and from spin–orbit coupling. The potentials at the atoms of an r²SCAN superlattice line up the two layers, whose middles are held while the interfaces relax, and the barriers are the mean of its two interfaces'."}, "check_against_measurements": {"summary": "The barrier for holes was compared with five measured junctions (Schafranek et al., 2011; Treske et al., 2015; Baniecki et al., 2017; Kim et al., 2019; Hoffmann et al., 2026), which are too few for a verdict. Two of the five are photoemission values that their authors think 0.3 and 0.4 eV too small, and two more junctions were left out since laboratories disagree. Its mean error was 0.58 eV in a value, more than the measured values' mean size of 0.34 eV, and 0.43 eV in a change between two junctions, which beats predicting no change (0.73 eV) only through one of the five. Two barriers calculated as 1.1 eV were measured as 0.16 and 0.30 eV, and one calculated as −0.54 eV as 0.15 eV. HSE06, which hadn't been chosen beforehand, did better on the same five, with 0.37 eV in a value and 0.16 eV in a change. The barrier for electrons did worse than predicting no change, with a mean error of 1.2 eV on six junctions, whose values were derived from valence offsets and gaps, or from tunnelling fits that their authors call underestimates (Kim et al., 2017 and 2019; Cho et al., 2021). Alloys and the gaps are unchecked.", "properties": {"barrier for holes": {"bar": "missed, with too few cases, an error in a change of 0.43 eV, against a bar of 0.35 and 0.73 for predicting no change, and an error in a value of 0.58 eV, against a bar of 0.17", "least_change_taken_as_resolved": "0.75 eV"}}, "failed": {"barrier for electrons": "an error in a change of 0.83 eV, against a bar of 0.13 and 0.27 for predicting no change"}}, "warnings": "An alloy is one small ordered cell, the interfaces are undoped, and the atoms don't vibrate. Whether a layer could be grown, or would relax its strain, separate or take another structure, is untested. Each bulk layer keeps a centre of inversion, so a ferroelectric is calculated unpolarised. The superlattice's free planes can polarise. In five junctions with a titanate, barring their moves in the plane changed the r²SCAN line-up by up to 0.05 eV. Relaxed in the DFT code's r²SCAN, eleven alloys' lattice constants lay from 0.1% below to 0.8% above the interpolated ones, so an alloy's strains can be out by that much. Two B cations in equal amounts are in rock-salt order, whose gap may be far from a random alloy's. The layers share an AO plane at one interface and a BO₂ plane at the other, and the barriers are the mean of the two. Those planes leave no charge even where the cations' valences differ, so any electron gas is left out.", "definitions": "The barrier for electrons is the second layer's conduction edge less the first's, and that for holes is the first's valence edge less the second's. Of the four methods, the last is the result, and the only one that the check against measurements speaks of. The substrate only sets the lattice in the plane. Strain is positive under tension, against a lattice that in an alloy is interpolated linearly between calculated ones.", "barriers_from_the_first_layer_into_the_second_eV": {"r²SCAN": {"electrons": 0.35, "holes": 0.681}, "HSE06": {"electrons": 0.471, "holes": 0.927}, "dielectric-dependent hybrid": {"electrons": 0.471, "holes": 1.009}, "that hybrid with spin–orbit coupling": {"electrons": 1.11, "holes": 1.017}}, "calculated_alignment": "straddling (type I)", "layers": [{"material": "La₀.₅Bi₀.₅Al₀.₅Lu₀.₅O₃", "is_an_ordered_model_of_an_alloy": true, "strains_along_the_cell_vectors_in_the_plane_percent": [-1.85, -1.85], "principal_strains_in_the_plane_percent": [-1.85, -1.85], "strain_along_the_growth_percent": 2.32, "mean_bonds_A": {"Al–O": 1.924, "Lu–O": 2.178}, "mean_B_O_B_angles_degrees": {"in the plane": 148.7, "across the plane": 152.1}, "electronic_permittivity_r2scan": 5.17, "share_of_exact_exchange": 0.194, "orbitals_of_the_edges_r2scan": {"valence": {"O 2p": 0.791, "Lu 4f": 0.017, "La 4f": 0.008, "Bi 6s": 0.162, "Bi 6p": 0.006}, "conduction": {"O 2s": 0.062, "O 2p": 0.152, "Al 3s": 0.006, "Al 3p": 0.01, "Lu 5d": 0.06, "La 5d": 0.044, "La 4f": 0.024, "Bi 6s": 0.005, "Bi 6p": 0.63}}, "gap_eV": {"r²SCAN": 3.327, "HSE06": 3.992, "dielectric-dependent hybrid": 4.297, "that hybrid with spin–orbit coupling": 3.65}, "structure_before_relaxing_A": {"symbols": ["O", "O", "O", "O", "O", "O", "O", "O", "O", "O", "O", "O", "Al", "Lu", "Lu", "Al", "La", "Bi", "La", "Bi"], "cell": [[5.524, 0.0, 0.0], [0.0, 5.524, 0.0], [0.0, 0.0, 8.048571]], "positions": [[1.2429, 1.5191, -0.201219], [4.0049, 1.2429, 0.201219], [1.5191, 4.2811, -0.201219], [4.2811, 4.0049, 0.201219], [0.276193, 0.0, 2.012143], [2.485807, 2.762, 2.012143], [1.2429, 1.5191, 4.225504], [4.0049, 1.2429, 3.823066], [1.5191, 4.2811, 4.225504], [4.2811, 4.0049, 3.823066], [-0.276193, 0.0, 6.036428], [3.038193, 2.762, 6.036428], [0.0, 0.0, 0.0], [2.762, 2.762, 0.0], [0.0, 0.0, 4.024285], [2.762, 2.762, 4.024285], [2.762, 0.0, 2.012143], [0.0, 2.762, 2.012143], [2.762, 0.0, 6.036428], [0.0, 2.762, 6.036428]]}, "structure_after_relaxing_A": {"symbols": ["O", "O", "O", "O", "O", "O", "O", "O", "O", "O", "O", "O", "Al", "Lu", "Lu", "Al", "La", "Bi", "La", "Bi"], "cell": [[5.524, 0.0, 0.0], [0.0, 5.524, 0.0], [0.082896, 0.052041, 8.143608]], "positions": [[1.080297, 1.621888, 7.730815], [3.963764, 1.013915, 0.31009], [1.643132, 4.562125, 7.833518], [4.526599, 3.954152, 0.412794], [0.463196, 0.151574, 1.912074], [2.244212, 2.839377, 2.152644], [1.289128, 1.74205, 4.549947], [3.785054, 1.214283, 3.761462], [1.821842, 4.361758, 4.382147], [4.317769, 3.83399, 3.593661], [5.1437, -0.099534, 6.231535], [3.362684, 2.736663, 5.990965], [-0.0, 0.0, -0.0], [2.762, 2.762, -0.0], [0.041448, 0.02602, 4.071804], [2.803448, 2.78802, 4.071804], [2.836048, -0.170055, 2.052498], [-0.034172, 2.60067, 2.002572], [2.770848, 0.222096, 6.091111], [0.117068, 2.975371, 6.141036]]}}, {"material": "LaGaO₃", "is_an_ordered_model_of_an_alloy": false, "strains_along_the_cell_vectors_in_the_plane_percent": [0.27, 0.27], "principal_strains_in_the_plane_percent": [0.27, 0.27], "strain_along_the_growth_percent": -0.28, "mean_bonds_A": {"Ga–O": 1.982}, "mean_B_O_B_angles_degrees": {"in the plane": 160.0, "across the plane": 157.4}, "electronic_permittivity_r2scan": 4.63, "share_of_exact_exchange": 0.216, "orbitals_of_the_edges_r2scan": {"valence": {"O 2p": 0.932, "La 5p": 0.015, "La 5d": 0.04, "La 4f": 0.008}, "conduction": {"O 2s": 0.251, "O 2p": 0.09, "Ga 4s": 0.512, "La 5s": 0.013, "La 6s": 0.073, "La 5d": 0.052, "La 4f": 0.009}}, "gap_eV": {"r²SCAN": 4.358, "HSE06": 5.389, "dielectric-dependent hybrid": 5.776, "that hybrid with spin–orbit coupling": 5.777}, "structure_before_relaxing_A": {"symbols": ["O", "O", "O", "O", "O", "O", "O", "O", "O", "O", "O", "O", "Ga", "Ga", "Ga", "Ga", "La", "La", "La", "La"], "cell": [[5.524, 0.0, 0.0], [0.0, 5.524, 0.0], [0.0, 0.0, 7.777301]], "positions": [[1.2429, 1.5191, -0.194455], [4.0049, 1.2429, 0.194455], [1.5191, 4.2811, -0.194455], [4.2811, 4.0049, 0.194455], [0.276168, 0.0, 1.944325], [2.485832, 2.762, 1.944325], [1.2429, 1.5191, 4.083106], [4.0049, 1.2429, 3.694196], [1.5191, 4.2811, 4.083106], [4.2811, 4.0049, 3.694196], [-0.276168, 0.0, 5.832976], [3.038168, 2.762, 5.832976], [0.0, 0.0, 0.0], [2.762, 2.762, 0.0], [0.0, 0.0, 3.888651], [2.762, 2.762, 3.888651], [2.762, 0.0, 1.944325], [0.0, 2.762, 1.944325], [2.762, 0.0, 5.832976], [0.0, 2.762, 5.832976]]}, "structure_after_relaxing_A": {"symbols": ["O", "O", "O", "O", "O", "O", "O", "O", "O", "O", "O", "O", "Ga", "Ga", "Ga", "Ga", "La", "La", "La", "La"], "cell": [[5.524, 0.0, 0.0], [0.0, 5.524, 0.0], [0.0, 0.0, 7.768151]], "positions": [[1.249102, 1.516124, 7.479342], [4.011102, 1.245876, 0.288809], [1.512898, 4.278124, 7.479342], [4.274898, 4.007876, 0.288809], [0.384251, 0.051706, 1.942038], [2.377749, 2.813706, 1.942038], [1.249102, 1.516124, 4.172884], [4.011102, 1.245876, 3.595267], [1.512898, 4.278124, 4.172884], [4.274898, 4.007876, 3.595267], [5.139749, -0.051706, 5.826113], [3.146251, 2.710294, 5.826113], [0.0, -0.0, 0.0], [2.762, 2.762, 0.0], [0.0, -0.0, 3.884075], [2.762, 2.762, 3.884075], [2.792411, -0.119571, 1.942038], [-0.030411, 2.642429, 1.942038], [2.731589, 0.119571, 5.826113], [0.030411, 2.881571, 5.826113]]}}], "superlattice": {"thicknesses_A": {"La₀.₅Bi₀.₅Al₀.₅Lu₀.₅O₃": 22.4, "LaGaO₃": 25.2}, "atoms_held": [1, 3, 6, 8, 11, 14, 17, 20, 23, 26, 29, 31, 34, 36, 39, 42, 45, 48, 51, 53, 56, 59, 63, 66, 70, 73, 76, 79, 82, 85, 89, 92, 95, 98, 102, 105, 108, 111, 115, 118], "structure_before_relaxing_A": {"symbols": ["O", "O", "O", "O", "O", "O", "O", "O", "O", "O", "O", "O", "O", "O", "O", "O", "O", "O", "O", "O", "O", "O", "O", "O", "O", "O", "O", "O", "O", "O", "O", "O", "O", "Al", "Al", "Al", "Lu", "Lu", "Lu", "Lu", "Lu", "Al", "Al", "Al", "La", "La", "La", "Bi", "Bi", "Bi", "La", "La", "Bi", "Bi", "Bi", "O", "O", "O", "O", "O", "O", "O", "O", "O", "O", "O", "O", "O", "O", "O", "O", "O", "O", "O", "O", "O", "O", "O", "O", "O", "O", "O", "O", "O", "O", "O", "O", "O", "O", "O", "O", "O", "O", "O", "Ga", "Ga", "Ga", "Ga", "Ga", "Ga", "Ga", "Ga", "Ga", "Ga", "Ga", "Ga", "Ga", "La", "La", "La", "La", "La", "La", "La", "La", "La", "La", "La", "La", "La"], "cell": [[5.524, 0.0, 0.0], [0.0, 5.524, 0.0], [0.227964, 0.143113, 47.641413]], "positions": [[1.225365, 1.71296, 47.22862], [1.080297, 1.621888, 7.730815], [1.163193, 1.673929, 15.874423], [4.04666, 1.065956, 8.453698], [4.129556, 1.117997, 16.597306], [1.7882, 4.653197, 47.331322], [1.643132, 4.562125, 7.833518], [1.726028, 4.614166, 15.977126], [4.609495, 4.006193, 8.556402], [4.692391, 4.058234, 16.70001], [0.463196, 0.151574, 1.912074], [0.546092, 0.203615, 10.055682], [0.628988, 0.255656, 18.19929], [2.244212, 2.839377, 2.152644], [2.327108, 2.891418, 10.296252], [2.410004, 2.943459, 18.43986], [1.289128, 1.74205, 4.549947], [1.372024, 1.794091, 12.693555], [1.45492, 1.846132, 20.837163], [3.785054, 1.214283, 3.761462], [3.86795, 1.266324, 11.90507], [3.950846, 1.318365, 20.048678], [1.821842, 4.361758, 4.382147], [1.904738, 4.413799, 12.525755], [1.987634, 4.46584, 20.669363], [4.317769, 3.83399, 3.593661], [4.400665, 3.886031, 11.737269], [4.483561, 3.938072, 19.880877], [5.1437, 5.424466, 6.231535], [5.226596, 5.476507, 14.375143], [3.362684, 2.736663, 5.990965], [3.44558, 2.788704, 14.134573], [3.528476, 2.840745, 22.278181], [-0.0, 0.0, -0.0], [0.082896, 0.052041, 8.143608], [0.165792, 0.104082, 16.287216], [2.844896, 2.814041, 8.143608], [2.927792, 2.866082, 16.287216], [0.041448, 0.02602, 4.071804], [0.124344, 0.078061, 12.215412], [0.20724, 0.130102, 20.35902], [2.803448, 2.78802, 4.071804], [2.886344, 2.840061, 12.215412], [2.96924, 2.892102, 20.35902], [2.836048, 5.353945, 2.052498], [2.918944, 5.405986, 10.196106], [3.00184, 5.458027, 18.339714], [5.489828, 2.60067, 2.002572], [0.048724, 2.652711, 10.14618], [0.13162, 2.704752, 18.289788], [2.770848, 0.222096, 6.091111], [2.853744, 0.274137, 14.234719], [0.117068, 2.975371, 6.141036], [0.199964, 3.027412, 14.284644], [0.28286, 3.079453, 22.428252], [1.477066, 1.659237, 24.048151], [1.477066, 1.659237, 31.816302], [1.477066, 1.659237, 39.584453], [4.239066, 1.388989, 24.625769], [4.239066, 1.388989, 32.39392], [4.239066, 1.388989, 40.162071], [4.011102, 1.245876, 0.288809], [1.740862, 4.421237, 24.048151], [1.740862, 4.421237, 31.816302], [1.740862, 4.421237, 39.584453], [4.502862, 4.150989, 24.625769], [4.502862, 4.150989, 32.39392], [4.502862, 4.150989, 40.162071], [4.274898, 4.007876, 0.288809], [0.612215, 0.194819, 26.278998], [0.612215, 0.194819, 34.047149], [0.612215, 0.194819, 41.8153], [2.605713, 2.956819, 26.278998], [2.605713, 2.956819, 34.047149], [2.605713, 2.956819, 41.8153], [1.477066, 1.659237, 28.509844], [1.477066, 1.659237, 36.277995], [1.477066, 1.659237, 44.046146], [4.239066, 1.388989, 27.932227], [4.239066, 1.388989, 35.700378], [4.239066, 1.388989, 43.468529], [1.740862, 4.421237, 28.509844], [1.740862, 4.421237, 36.277995], [1.740862, 4.421237, 44.046146], [4.502862, 4.150989, 27.932227], [4.502862, 4.150989, 35.700378], [4.502862, 4.150989, 43.468529], [5.367713, 0.091407, 22.394922], [5.367713, 0.091407, 30.163073], [5.367713, 5.615407, 37.931224], [5.367713, 5.615407, 45.699375], [3.374215, 2.853407, 30.163073], [3.374215, 2.853407, 37.931224], [3.374215, 2.853407, 45.699375], [0.227964, 0.143113, 24.33696], [0.227964, 0.143113, 32.105111], [0.227964, 0.143113, 39.873262], [2.989964, 2.905113, 24.33696], [2.989964, 2.905113, 32.105111], [2.989964, 2.905113, 39.873262], [2.762, 2.762, 0.0], [0.227964, 0.143113, 28.221035], [0.227964, 0.143113, 35.989186], [0.227964, 0.143113, 43.757337], [2.989964, 2.905113, 28.221035], [2.989964, 2.905113, 35.989186], [2.989964, 2.905113, 43.757337], [3.020375, 5.547542, 26.278998], [3.020375, 5.547542, 34.047149], [3.020375, 5.547542, 41.8153], [0.197553, 2.785542, 26.278998], [0.197553, 2.785542, 34.047149], [5.721553, 2.785542, 41.8153], [2.959553, 0.262684, 22.394922], [2.959553, 0.262684, 30.163073], [2.959553, 0.262684, 37.931224], [2.959553, 0.262684, 45.699375], [0.258375, 3.024684, 30.163073], [0.258375, 3.024684, 37.931224], [0.258375, 3.024684, 45.699375]]}, "structure_after_relaxing_A": {"symbols": ["O", "O", "O", "O", "O", "O", "O", "O", "O", "O", "O", "O", "O", "O", "O", "O", "O", "O", "O", "O", "O", "O", "O", "O", "O", "O", "O", "O", "O", "O", "O", "O", "O", "Al", "Al", "Al", "Lu", "Lu", "Lu", "Lu", "Lu", "Al", "Al", "Al", "La", "La", "La", "Bi", "Bi", "Bi", "La", "La", "Bi", "Bi", "Bi", "O", "O", "O", "O", "O", "O", "O", "O", "O", "O", "O", "O", "O", "O", "O", "O", "O", "O", "O", "O", "O", "O", "O", "O", "O", "O", "O", "O", "O", "O", "O", "O", "O", "O", "O", "O", "O", "O", "O", "Ga", "Ga", "Ga", "Ga", "Ga", "Ga", "Ga", "Ga", "Ga", "Ga", "Ga", "Ga", "Ga", "La", "La", "La", "La", "La", "La", "La", "La", "La", "La", "La", "La", "La"], "cell": [[5.524, 0.0, 0.0], [0.0, 5.524, 0.0], [0.227964, 0.143113, 47.641413]], "positions": [[1.532001, 1.506974, 47.423911], [1.080297, 1.621888, 7.730815], [1.163209, 1.676031, 15.87249], [4.04666, 1.065956, 8.453698], [4.128966, 1.11722, 16.597768], [1.661112, 4.328177, 47.372424], [1.643132, 4.562125, 7.833518], [1.726269, 4.613373, 15.972154], [4.609495, 4.006193, 8.556402], [4.693812, 4.059098, 16.704473], [0.36454, -0.218989, 1.887077], [0.546092, 0.203615, 10.055682], [0.634933, 0.25786, 18.184906], [2.346006, 2.853278, 2.044394], [2.327108, 2.891418, 10.296252], [2.41016, 2.950475, 18.438507], [1.29181, 1.773419, 4.498521], [1.372024, 1.794091, 12.693555], [1.456528, 1.852865, 20.823438], [3.744881, 1.204012, 3.747371], [3.86795, 1.266324, 11.90507], [3.950147, 1.323552, 20.064711], [1.804391, 4.377053, 4.314965], [1.904738, 4.413799, 12.525755], [1.99005, 4.467925, 20.67352], [4.319167, 3.856597, 3.613154], [4.400665, 3.886031, 11.737269], [4.482265, 3.93583, 19.897523], [5.145987, 5.419324, 6.209536], [5.226596, 5.476507, 14.375143], [3.362692, 2.751856, 5.978212], [3.44558, 2.788704, 14.134573], [3.491213, 2.839133, 22.340186], [0.018931, 0.010865, 0.016057], [0.082896, 0.052041, 8.143608], [0.167319, 0.105378, 16.2823], [2.844896, 2.814041, 8.143608], [2.928567, 2.867103, 16.287527], [0.02117, 0.111876, 4.057662], [0.124344, 0.078061, 12.215412], [0.220149, 0.12494, 20.33155], [2.810909, 2.804485, 4.020241], [2.886344, 2.840061, 12.215412], [2.967932, 2.896384, 20.378216], [2.812384, 5.436762, 1.966758], [2.918944, 5.405986, 10.196106], [3.009958, 5.459438, 18.34373], [5.510837, 2.997326, 1.92764], [0.048724, 2.652711, 10.14618], [0.136018, 2.708204, 18.292168], [2.750776, 0.22743, 6.056679], [2.853744, 0.274137, 14.234719], [0.107991, 3.01366, 6.127924], [0.199964, 3.027412, 14.284644], [0.31862, 3.026043, 22.433666], [1.415321, 1.737054, 23.998946], [1.477066, 1.659237, 31.816302], [1.461736, 1.664886, 39.600743], [4.182413, 1.368721, 24.655975], [4.239066, 1.388989, 32.39392], [4.222642, 1.355931, 40.1836], [4.067938, 1.202372, 0.292297], [1.781974, 4.461585, 24.048744], [1.740862, 4.421237, 31.816302], [1.758033, 4.426568, 39.602419], [4.517504, 4.138481, 24.67856], [4.502862, 4.150989, 32.39392], [4.520538, 4.117429, 40.185507], [4.259235, 4.023386, 0.317076], [0.616912, 0.221225, 26.266757], [0.612215, 0.194819, 34.047149], [0.608552, 0.175139, 41.850671], [2.594926, 2.951133, 26.275866], [2.605713, 2.956819, 34.047149], [2.612597, 2.932494, 41.851848], [1.485164, 1.647803, 28.518422], [1.477066, 1.659237, 36.277995], [1.477593, 1.619554, 44.097352], [4.247462, 1.393637, 27.945513], [4.239066, 1.388989, 35.700378], [4.237117, 1.349685, 43.528266], [1.732525, 4.414736, 28.507398], [1.740862, 4.421237, 36.277995], [1.734498, 4.380646, 44.08944], [4.499845, 4.156696, 27.936095], [4.502862, 4.150989, 35.700378], [4.505888, 4.117896, 43.533496], [5.343656, 0.094997, 22.449923], [5.36783, 0.089008, 30.166411], [5.367713, 5.615407, 37.931224], [5.392583, 5.590813, 45.795842], [3.372303, 2.857429, 30.163249], [3.374215, 2.853407, 37.931224], [3.364659, 2.827623, 45.763646], [0.200152, 0.136932, 24.342286], [0.227964, 0.143113, 32.105111], [0.228811, 0.129706, 39.893415], [3.024768, 2.930269, 24.309983], [2.989964, 2.905113, 32.105111], [2.990657, 2.89074, 39.892107], [2.743751, 2.700407, 0.078061], [0.22866, 0.143201, 28.225156], [0.227964, 0.143113, 35.989186], [0.229958, 0.106721, 43.819682], [2.987934, 2.900272, 28.217887], [2.989964, 2.905113, 35.989186], [2.988686, 2.867715, 43.812598], [3.021852, 5.535127, 26.303565], [3.020375, 5.547542, 34.047149], [3.021034, 5.517228, 41.851527], [0.199525, 2.777222, 26.284646], [0.197553, 2.785542, 34.047149], [5.72142, 2.755859, 41.856703], [2.957151, 0.324269, 22.396642], [2.960187, 0.259568, 30.166745], [2.959553, 0.262684, 37.931224], [2.968575, 0.197312, 45.75084], [0.25596, 3.02185, 30.163347], [0.258375, 3.024684, 37.931224], [0.258635, 2.962054, 45.76924]]}}, "run_times": ["r²SCAN relaxation of a strained layer in the DFT code, 4 runs (20 atoms): 61 to 119 s each on 16 vCPUs (AMD EPYC, Intel Xeon).", "r²SCAN bands and permittivity of a strained layer in the DFT code, 2 runs (20 atoms): 72 to 476 s each on 16 vCPUs (AMD EPYC, Intel Xeon).", "r²SCAN, HSE06, dielectric-dependent hybrid and spin–orbit levels of a strained layer in the DFT code, 2 runs (20 atoms): 107 to 292 s each on 16 vCPUs (AMD EPYC, Intel Xeon).", "r²SCAN relaxation of the superlattice (120 atoms): 520 s on 16 vCPUs (Intel Xeon)."]}